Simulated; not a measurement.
{"formula": "C12H2AgBr2N4", "space_group": "P-1", "property": "relaxed structure and formation energy", "method": {"name": "r²SCAN+rVV10", "program": "dft", "known_error": "On molecular and organic crystals with hydrogen in our tests, none with a Hubbard U, it put 14 formation energies 0.1 eV per atom below their measured enthalpies, and made volumes 5% too small, on average. Its competing phases and elements may have used one too. Put on one zero, their energies agreed within 0.13 meV per atom in nine of ten, but about one magnetic run in fifty ended in another state."}, "notes": ["The hull is built from a list of measured and predicted phases of these elements, in the same method. Most of those were relaxed by a learned potential and then loosely by DFT, which in a few left the potential's cell as it was.", "In our tests the cohesive energies of 22 transition metals missed by 0.4 eV per atom on average, and a compound carries its elements' errors in proportion.", "An organic compound can lie far above the hull and still keep, since its bonds change only over high barriers.", "The groups are judged by their atoms' distances, and leave out bonds to metals.", "A label such as C1 counts that element's sites, in the structure's order.", "The formation energy is relative to fcc Ag, graphite, N₂ molecules, H₂ molecules and solid Br₂.", "Our list of phases has no other structure of this formula, so none was compared.", "r²SCAN+rVV10 puts Cu's and Ag's filled d levels too high, so such a compound's gap is typically 0.6 to 1.1 eV too narrow, and can close."], "caution": "Some of these results are doubtful; see the notes after them.", "values": {"formation_energy_eV_per_atom": 0.339, "energy_above_hull_meV_per_atom": 478, "cohesive_energy_eV_per_atom": 5.49, "band_gap_eV": 0.32, "gap_is_direct": false, "least_direct_gap_eV": 0.47, "density_g_per_cm3": 2.8, "volume_Å3_per_atom": 13.27, "magnetic_order": "none", "covalent_groups_of_non_metals_per_formula_unit": {"C12H2Br2N4": 1}, "dimensions_of_bonding": 3, "is_polar": false, "nearest_neighbours_Å": {"C–H": 1.08, "C–N": 1.16, "C–C": 1.37, "C–Br": 1.89, "Ag–N": 2.18}, "neighbours": {"Ag": "5 N at 2.18 to 2.67 Å [1 more N at 3.11 Å]", "C1, C3, C10 and C12": "1 N at 1.16 to 1.17 Å and 1 C at 1.40 to 1.41 Å (N–C–C 173 to 179°)", "C2, C4, C9 and C11": "3 C at 1.40 to 1.43 Å", "C5 and C8": "1 H at 1.08 Å and 2 C at 1.37 to 1.42 Å (C–C–C 123°)", "C6 and C7": "2 C at 1.37 to 1.42 Å (122° apart) and 1 Br at 1.89 Å", "N1 and N2": "1 C at 1.16 to 1.17 Å and 1 Ag at 2.20 to 2.46 Å (C–N–Ag 118 to 161°)", "N3": "1 C at 1.16 Å and 1 Ag at 2.18 Å (C–N–Ag 147°)", "N4": "1 C at 1.17 Å and 2 Ag at 2.55 and 2.67 Å", "H1 and H2": "1 C at 1.08 Å", "Br1 and Br2": "1 C at 1.89 Å"}, "shortest_distances_of_other_pairs_Å": {"Ag–Ag": 3.41}, "lowest_mixture_of_other_formulas": [{"formula": "C", "share_of_atoms": 0.571}, {"formula": "N2", "space_group": "P4_2/mnm", "share_of_atoms": 0.167, "formation_energy_eV_per_atom": -0.047, "structure_is_from": "the Materials Project"}, {"formula": "Ag5Br6", "space_group": "C2/m", "share_of_atoms": 0.105, "formation_energy_eV_per_atom": -0.418, "structure_is_from": "Alexandria"}, {"formula": "NH4Br", "space_group": "P-43m", "share_of_atoms": 0.1, "formation_energy_eV_per_atom": -0.6, "structure_is_from": "the Materials Project"}, {"formula": "NH4Br3", "space_group": "Pnma", "share_of_atoms": 0.057, "formation_energy_eV_per_atom": -0.467, "structure_is_by_analogy": true}], "energy_above_that_mixture_meV_per_atom": 478}, "measured": ["Measured at 110 K: a = 7.254 Å, b = 7.790 Å, c = 11.640 Å, α = 84.02°, β = 74.69° and γ = 65.01° (Journal of Materials Chemistry C, 2014; COD 7233596). The relaxed volume is 3.1% smaller. In the measured cell, the relaxed fractional coordinates put every atom but H within 0.13 Å of its measured place, and every H within 0.19 Å. A measured place of H is often rough, above all where it was found with X-rays, which hardly see H and put it too near the atom that it is bonded to.", "Measured: volume 13.69 Å³/atom (110 K, diffraction)."], "structure": {"cell": {"a": 7.185, "b": 7.713, "c": 11.509, "alpha": 84.25, "beta": 74.06, "gamma": 65.34}, "sites": [["Ag", "2i", 0.2249, 0.0094, 0.0152], ["C", "2i", 0.139, 0.6895, 0.7882], ["C", "2i", 0.1743, 0.5142, 0.7413], ["C", "2i", 0.18, 0.3743, 0.8301], ["C", "2i", 0.2118, 0.4925, 0.614], ["C", "2i", 0.2217, 0.6475, 0.5388], ["C", "2i", 0.2438, 0.3275, 0.5529], ["C", "2i", 0.2575, 0.6408, 0.4159], ["C", "2i", 0.275, 0.3224, 0.4301], ["C", "2i", 0.2804, 0.4785, 0.3552], ["C", "2i", 0.2941, 0.6041, 0.1426], ["C", "2i", 0.3071, 0.4598, 0.2285], ["C", "2i", 0.3496, 0.2833, 0.1798], ["N", "2i", 0.1062, 0.8354, 0.8283], ["N", "2i", 0.1806, 0.2723, 0.9114], ["N", "2i", 0.2812, 0.7154, 0.066], ["N", "2i", 0.3897, 0.1367, 0.1375], ["H", "2i", 0.2039, 0.7757, 0.5799], ["H", "2i", 0.295, 0.1935, 0.3889], ["Br", "2i", 0.2393, 0.1072, 0.6388], ["Br", "2i", 0.2859, 0.8535, 0.3298]], "relaxed_in": "r²SCAN+rVV10", "before_relaxation": {"source": "a measured one from the Crystallography Open Database", "space_group": "P-1", "cell": {"a": 7.254, "b": 7.79, "c": 11.64, "alpha": 84.02, "beta": 74.69, "gamma": 65.01}, "sites": [["Ag", "2i", 0.2335, 0.0058, 0.0093], ["C", "2i", 0.1434, 0.6851, 0.788], ["C", "2i", 0.1713, 0.5102, 0.7406], ["C", "2i", 0.1799, 0.369, 0.8277], ["C", "2i", 0.2059, 0.4922, 0.6153], ["C", "2i", 0.2209, 0.6461, 0.5398], ["C", "2i", 0.2396, 0.3295, 0.5549], ["C", "2i", 0.2539, 0.6416, 0.4188], ["C", "2i", 0.2676, 0.327, 0.4325], ["C", "2i", 0.277, 0.4831, 0.3594], ["C", "2i", 0.2916, 0.6107, 0.1478], ["C", "2i", 0.3009, 0.465, 0.2332], ["C", "2i", 0.341, 0.2912, 0.1864], ["N", "2i", 0.119, 0.8245, 0.8276], ["N", "2i", 0.181, 0.2649, 0.9051], ["N", "2i", 0.2845, 0.7213, 0.0745], ["N", "2i", 0.3763, 0.1476, 0.144], ["H", "2i", 0.2072, 0.7563, 0.5757], ["H", "2i", 0.281, 0.2173, 0.396], ["Br", "2i", 0.2383, 0.1088, 0.637], ["Br", "2i", 0.284, 0.8535, 0.3363]]}}, "notes_on_the_results": {"notes": ["DFT reaches this structure both by itself and after a learned potential has taken the relaxation's first steps. No distortion of lower symmetry was looked for, except any that an order of spins or orbitals brings, so the crystal may be unstable against one.", "With a gap as narrow as this crystal's, r²SCAN+rVV10 can put the wrong valley lowest, as it does in Ge.", "Through its 5 N, Ag shares an edge with 1 Ag. That count leaves out C and Br.", "No lower state came from starting with parallel or opposed spins.", "The band gap is indirect, from a point near k = (0.46, 0.15, 0.25) to a point near k = (0.53, 0.33, −0.19). The least direct gap lies at the zone-boundary point k = (0.5, 0, 0). Here k is in the reciprocal axes of the conventional cell."]}, "run_times": {"relaxation_and_ground_state": ["The learned potential PET-MAD, first guess at the structure, which DFT may not use (42 atoms): 32 s on 4 vCPUs (AMD EPYC).", "r²SCAN+rVV10 single point, 24 runs: from 8 s (42 atoms, 24 k-points, light settings) to 77 s (42 atoms, 75 k-points, spin-polarised, light settings) on 16 vCPUs (AMD EPYC), summing to 15 min.", "r²SCAN+rVV10 relaxation, 8 runs (42 atoms): from 22 s (24 k-points, 8 steps) to 2.1 min (75 k-points, spin-polarised, 11 steps) on 16 vCPUs (AMD EPYC), summing to 8.7 min.", "r²SCAN+rVV10 single point with band energies, 3 runs (42 atoms, 48 k-points): from 15 s (bands at 15 k-points) to 49 s (bands at 146 k-points) on 16 vCPUs (AMD EPYC), summing to 83 s.", "Together these used 6.8 vCPU-hours."]}}